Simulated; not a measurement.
{"film": "amorphous Ga–Zn oxide (Ga:Zn = 1:5)", "defect": "an oxygen vacancy", "method": "Plane-wave PAW DFT in VASP 6.6.1, with the potentials In_d, Ga_d_GW, Zn, O and H, at 450 eV, in a periodic amorphous cell of about 72 metal atoms, made self-consistent at the one k-point (¼, ¼, ¼). Each run begins with a rough one in PBEsol, which in a charged cell gives a BRMIX warning, as it starts from neutral atoms. Every run is a single point at a structure that r²SCAN relaxed in our DFT code, in a cell that a learned potential had quenched. A defect's structure is a minimum from a search about one site. It needn't be the lowest there, nor its charge the stable one. The cell has one defect for about 100 O, and a uniform background cancels any charge. Its O are matched to the perfect film's by the least movement, which also names any vacant site, and a distance from the defect is from the nearest of that site and its H. The O K edge is the absorption of X-rays by one O's 1s electron, in the dipole approximation, as the mean of three polarisations. The cell is made self-consistent, without spin, with a whole 1s electron or half of one taken from that O and from the cell, in the meta-GGA r²SCAN or LAK. With that density held, the empty levels are found at four special k-points. A line's energy is its level, plus the cost in total energy of the whole hole in the same functional, plus one constant for each method, which puts crystalline ZnO's highest peak at 537.6 eV, the median of seven published spectra, which span 1.1 eV. Lines are Gaussians, 1 eV wide at half height, and there are no vibrations or excitations of a second electron. Everything is for 528 to 548 eV. The edge is where the cross-section first reaches 0.25 Mb, the mean energy is weighted by it, and a peak is a maximum that stands out by 3% of the highest. An initial-state shift is the depth of r²SCAN's 1s level with no hole, less the mean in the perfect cell. For that, the levels of the half of the atoms that lie furthest from the defect are aligned with the perfect cell's. The O is the hydroxyl's, or at a vacancy the one within 4 Å whose level the vacancy changes most, up or down. It's compared with the O at the same site of the perfect film. A film's spectrum would be the mean over all its O. In, Ga and Zn count as bonded to O within 2.65, 2.35 and 2.5 Å, and to H within 2.45, 2.2 and 2.25, and H to O within 1.3.", "film's_making": "The film is modelled by 7 cubic, periodic and stoichiometric cells of 150 atoms, with no surface and no hydrogen of their own. A learned potential cooled each from a melt, at 30 K/ps from 1,900 to 700 K, at no pressure. Most compositions were cooled more slowly, but those like this one then tend to crystallise. 1 more of this film's cells was dropped for beginning to crystallise. r²SCAN relaxed the cells to zero pressure, though a cube keeps a shear stress of about 1 GPa, and aged them: it put a vacancy (neutral, and +2) or a proton at each O, or a hydride beside each metal atom, relaxed, undid that and relaxed again, and kept any form that was over 0.04 eV lower with no O–O or metal–metal bond. A wider search can still find lower ones. A sputtered or ALD film isn't made so, and its structure may differ.", "known_errors": "At three sites in r²SCAN with a whole hole, a 3×3×3 mesh in place of the four k-points changed the cross-section by 1% on average, and moved the edge and peaks by at most 0.1 eV, though a faint peak can come or go. No larger cell was tried, and no second code has repeated a spectrum.", "lab_check": "Six measured peaks of crystalline β-Ga₂O₃, In₂O₃ and Mg(OH)₂ were compared with our nearest ones. On the scale that we had fixed beforehand, from the highest peaks of ZnO and MgO, r²SCAN's with a whole hole were 1.0 eV off on average, or 30% of the peaks' spacing, which misses our bar of 15%. That matched different peaks of MgO, so after seeing the spectra we set the scale here on ZnO alone. On it the miss is 0.5 eV (15%) with a whole hole in either functional, which is no fresh test. Half a hole does as well on the oxides, but gives no separate first peak in the hydroxide. The heights weren't checked, and we found no measured spectrum of a film like these or of a defect.", "series": "O K edges: oxygen vacancies in amorphous Ga–Zn oxide (Ga:Zn = 1:5)", "cell": {"name": "cell 3, site 146", "atoms_with_no_defect": "Ga12 Zn60 O78", "side_Å": 12.41, "film's_density_g/cm³": 5.27}, "charge": "0", "metals_about_the_vacant_site_in_the_perfect_film": "GaZn3", "atoms_within_4_Å_of_the_defect_or_described_below,_by_their_numbers_in_this_cell,_xyz_in_Å": "the vacant site: 0.00 0.00 0.00; Zn 67: 1.11 -1.06 -0.17; Zn 66: -1.02 0.05 1.26; Zn 27: -0.87 -0.07 -1.37; O 140: -1.03 1.88 -1.30; Ga 11: 0.40 2.57 -0.41; O 105: 0.25 -0.07 2.80; O 77: 0.84 2.38 1.37; O 121: 2.61 -0.54 -1.44; O 80: 1.84 1.99 -1.44; O 104: 0.69 -2.77 -1.17; O 93: -2.36 1.63 1.32; Zn 35: 2.12 -0.21 2.41; O 98: -0.01 -0.28 -3.21; O 101: 2.15 -2.01 1.39; O 100: -2.51 -1.00 -1.92; Zn 52: 1.67 0.67 -2.84; Zn 60: -2.81 2.18 -0.60; O 146: -2.29 -0.79 2.69; Zn 48: 0.58 -2.11 -2.99; Zn 46: 3.53 1.04 -0.57; Zn 15: 0.36 1.81 3.25; O 86: 3.52 0.69 1.43; Zn 25: -0.67 -3.84 -0.29", "O": "atom 140", "is": "the most changed O within 4 Å", "neighbours_(and_how_many_O_each_metal_has)": "Ga at 1.82 Å (4 O), Zn at 1.93 Å (4 O), Zn at 1.96 Å (3 O)", "from_the_defect_Å": 2.5, "in_the_perfect_film": "Ga at 1.86 Å (4 O), Zn at 2.00 Å (4 O), Zn at 2.01 Å (4 O), Zn at 2.16 Å (4 O)", "moved_from_there_Å": 0.23, "initial-state_shift_in_r²SCAN_eV": -0.56, "of_which_the_change_from_the_perfect_film_eV": -0.36, "absorption_in_the_perfect_film": {"cross-section_in_Mb_at_every_0.5_eV_from_528_eV": {"r²SCAN, whole hole": "0.00 0.00 0.00 0.00 0.00 0.01 0.05 0.11 0.24 0.46 0.70 0.94 0.96 0.87 0.81 0.74 0.76 0.85 0.97 1.01 0.85 0.65 0.55 0.54 0.54 0.48 0.44 0.43 0.45 0.53 0.56 0.48 0.42 0.43 0.43 0.43 0.40 0.35 0.32 0.29 0.27", "r²SCAN, half a hole": "0.00 0.00 0.00 0.00 0.01 0.03 0.08 0.15 0.25 0.38 0.59 0.81 0.93 0.99 0.93 0.84 0.83 0.95 1.08 1.15 1.04 0.84 0.73 0.72 0.68 0.63 0.58 0.54 0.60 0.69 0.65 0.56 0.54 0.54 0.55 0.53 0.45 0.41 0.36 0.32 0.31", "LAK, whole hole": "0.00 0.00 0.00 0.00 0.00 0.02 0.05 0.12 0.26 0.46 0.71 0.94 0.93 0.84 0.78 0.72 0.75 0.84 0.94 0.96 0.79 0.61 0.53 0.53 0.52 0.46 0.42 0.42 0.44 0.49 0.53 0.47 0.41 0.43 0.43 0.42 0.39 0.34 0.31 0.28 0.26"}, "peaks_in_eV_(and_Mb)": {"r²SCAN, whole hole": "533.7 (0.98), 537.4 (1.01), 542.9 (0.56)", "r²SCAN, half a hole": "534.5 (0.99), 537.4 (1.15), 542.6 (0.70)", "LAK, whole hole": "533.7 (0.97), 537.3 (0.97), 542.9 (0.53)"}, "edge_eV": {"r²SCAN, whole hole": 532.03, "r²SCAN, half a hole": 531.99, "LAK, whole hole": 531.98}, "mean_energy_eV": {"r²SCAN, whole hole": 538.67, "r²SCAN, half a hole": 538.97, "LAK, whole hole": 538.63}}, "absorption_with_the_defect": {"cross-section_in_Mb_at_every_0.5_eV_from_528_eV": {"r²SCAN, whole hole": "0.00 0.00 0.00 0.00 0.01 0.04 0.11 0.28 0.44 0.52 0.62 0.74 0.78 0.75 0.70 0.73 0.77 0.81 0.82 0.84 0.79 0.69 0.61 0.56 0.48 0.42 0.43 0.45 0.48 0.46 0.41 0.40 0.42 0.41 0.41 0.42 0.42 0.41 0.41 0.39 0.36", "r²SCAN, half a hole": "0.00 0.00 0.00 0.01 0.04 0.08 0.18 0.30 0.39 0.52 0.65 0.72 0.75 0.76 0.79 0.84 0.89 0.93 0.94 0.95 0.91 0.84 0.80 0.70 0.60 0.57 0.55 0.58 0.59 0.53 0.51 0.52 0.50 0.49 0.50 0.49 0.47 0.48 0.46 0.43 0.39", "LAK, whole hole": "0.00 0.00 0.00 0.00 0.01 0.05 0.13 0.29 0.43 0.51 0.64 0.74 0.76 0.73 0.69 0.71 0.75 0.79 0.79 0.80 0.74 0.65 0.59 0.54 0.45 0.41 0.42 0.44 0.46 0.43 0.39 0.40 0.42 0.41 0.40 0.41 0.40 0.39 0.39 0.37 0.35"}, "peaks_in_eV_(and_Mb)": {"r²SCAN, whole hole": "534.0 (0.78), 537.4 (0.84), 542.0 (0.48), 544.1 (0.42)", "r²SCAN, half a hole": "537.4 (0.95), 541.8 (0.59)", "LAK, whole hole": "533.9 (0.76), 537.4 (0.80), 542.0 (0.46), 544.0 (0.42)"}, "edge_eV": {"r²SCAN, whole hole": 531.43, "r²SCAN, half a hole": 531.28, "LAK, whole hole": 531.38}, "mean_energy_eV": {"r²SCAN, whole hole": 538.75, "r²SCAN, half a hole": 538.92, "LAK, whole hole": 538.69}}, "change_from_the_perfect_film_eV": {"edge": {"r²SCAN, whole hole": -0.59, "r²SCAN, half a hole": -0.71, "LAK, whole hole": -0.6}, "mean energy": {"r²SCAN, whole hole": 0.08, "r²SCAN, half a hole": -0.05, "LAK, whole hole": 0.06}}, "run_times": ["r²SCAN ground state, with core levels and field gradients, in VASP, 2 runs (149 to 150 atoms): 329 to 513 s each on 16 vCPUs (AMD EPYC).", "r²SCAN single point with a core hole, and its absorption at that density, in VASP, 2 runs (149 to 150 atoms): 1,184 to 1,601 s each on 16 vCPUs (AMD EPYC, Intel Xeon).", "r²SCAN single point with half a core hole, and its absorption at that density, in VASP, 2 runs (149 to 150 atoms): 1,226 to 1,484 s each on 16 vCPUs (Intel Xeon).", "LAK single point with a core hole, and its absorption at that density, in VASP, 2 runs (149 to 150 atoms): 1,410 to 2,024 s each on 16 vCPUs (AMD EPYC).", "LAK ground state, with core levels and field gradients, in VASP, 2 runs (149 to 150 atoms): 434 to 757 s each on 16 vCPUs (AMD EPYC, Intel Xeon)."]}